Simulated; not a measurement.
{"formula": "Cu2O(SO4)", "space_group": "Pnnm", "property": "magnetic ground state among collinear orders", "method": {"name": "r²SCAN", "program": "dft", "known_error": "On insulators without a U in our tests, it told rightly whether a magnet has a net moment or is an antiferromagnet in 124 of 135, missed measured ordered moments by 0.4 μB on average, and gave an order to 9 of 22 that really have none. Its competing phases and elements may have used any of our builds. Put on one zero, their energies agreed within 0.13 meV per atom in nine of ten, but about one magnetic run in fifty ended in another state."}, "notes": ["The moments are spins alone, and a site's is that within a sphere whose radius is about 0.4 of its atom's shortest bond.", "A label such as Cu1 counts that element's sites, in the structure's order."], "caution": "Some of these results are doubtful; see the notes after them.", "values": {"magnetic_order": "antiferromagnetic", "kind_of_order_is_decided_in_this_method": true, "net_moment_μB_per_formula_unit": 0.0, "site_moments_μB": {"Cu1": [0.55, -0.55], "Cu2": [0.54, -0.54], "O1": [0.07, -0.07]}, "list_of_orders": [{"order": "the ground state's order (spins opposed in none of the Cu1–Cu1 pairs at 2.77 Å, all at 3.15 Å, all of the Cu2–Cu2 pairs at 3.20 Å, all of the Cu1–Cu2 pairs at 3.22 Å and half at 3.91 Å)", "energy_meV_per_magnetic_atom": -28}, {"order": "spins opposed in none of the Cu1–Cu1 pairs at 2.77 Å, all at 3.15 Å, none of the Cu2–Cu2 pairs at 3.20 Å, all of the Cu1–Cu2 pairs at 3.22 Å and half at 3.91 Å", "energy_meV_per_magnetic_atom": -26}, {"order": "spins opposed in none of the Cu1–Cu1 pairs at 2.77 Å, none at 3.15 Å, none of the Cu2–Cu2 pairs at 3.20 Å, all of the Cu1–Cu2 pairs at 3.22 Å and none at 3.91 Å", "energy_meV_per_magnetic_atom": -21}, {"order": "spins opposed in all of the Cu1–Cu1 pairs at 2.77 Å, all at 3.15 Å, none of the Cu2–Cu2 pairs at 3.20 Å, half of the Cu1–Cu2 pairs at 3.22 Å and half at 3.91 Å", "energy_meV_per_magnetic_atom": -6.7}, {"order": "parallel spins", "energy_meV_per_magnetic_atom": 0}]}, "measured": ["Measured on CuS0.5O2.5 (alloy, C2/m): saturation moment per atom 0.0575 μB (along b, 1.5 K, neutron diffraction)."], "structure": {"cell": {"a": 8.067, "b": 8.662, "c": 5.895}, "sites": [["Cu", "4e", 0, 0, 0.2331], ["Cu", "4g", 0.3426, 0.1223, 0], ["S", "4g", 0.2838, 0.745, 0], ["O", "4g", 0.1216, 0.0885, 0], ["O", "4g", 0.3783, 0.5939, 0], ["O", "4g", 0.4097, 0.8732, 0], ["O", "8h", 0.1819, 0.7542, 0.2048]], "relaxed_in": "r²SCAN", "starting_structure": "a calculated one from the Alexandria database"}, "ground_state": {"method": "r²SCAN", "program": "dft", "energy_above_hull_meV_per_atom": 60}, "notes_on_the_results": {"notes": ["By their coarse meshes of k-points, the list's energies can be several meV off.", "Another structure of this formula, a measured one (COD 9009694) in space group C2/m, lies 42 meV per atom below the crystal.", "Spins are parallel out to 2.75 Å, and opposed in all of the Cu1–Cu1 pairs at 3.15 Å and in all of the Cu1–Cu2 pairs at 3.26 Å.", "This is the lowest state found from 44 collinear starts. The list's distances and energies, per Cu, are from rougher runs with fewer k-points, on the structure relaxed from parallel spins. With the two compared states relaxed and with the full k-points, this state lies 55 meV per Cu below parallel spins. The list leaves out further states, from −19.8 up.", "This order ends lower than in the list, after a relaxation that shifts atoms by up to 0.11 Å.", "Without a U, the gap in r²SCAN of a compound with moments on an open d shell can be several times too narrow."]}}